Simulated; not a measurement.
{"material": "amorphous Ge₃₆As₁₃Te₅₁", "family": "selector and phase-change alloys", "design": {"base": "Te", "second": "Ge", "second_percent": 36, "third": "As", "third_percent": 13, "fourth": null, "fourth_percent": 0}, "nominal_atomic_percent": {"As": 13.0, "Ge": 36.0, "Te": 51.0}, "method": "A learned potential (a NEP) cooled 6 melts of about 100 atoms (starting temperature 1200 K) at 0.7 K/ps, under 0.3 GPa, and another, PET-MAD, annealed them. r²SCAN+rVV10 then relaxed each glass's atoms and volume at 0 K. The melts were cooled under a load, which was chosen to bring six trial glasses near their measured densities. So fast a quench leaves more disorder than a real glass has, and the composition may really crystallise or unmix. The cells were relaxed in r²SCAN+rVV10 at one k-point, without spin, first by VASP and then more tightly by our DFT code, which moved a cell's atoms by up to 1.32 Å. The density, the neighbours, the spectrum and HSE06's levels are our DFT code's, of the cells as it left them. The moduli, the formation energy and any dielectric constant are VASP's, of the cells as VASP had left them. A cell counts as relaxed if no force is over 0.15 eV/Å. A learned potential proposes how the ions follow a strain or a field, and directions in which it slides are pinned. That can leave one cell's modulus a fifth too high. The moduli are Voigt's averages, an upper bound. Neighbours are counted within 0.4 Å of the sum of their covalent radii but not across four-membered rings, and their means are over the atoms. The mean bond length averages each kind of bond's median. The formation energy is from the elements' crystals and molecules, whose runs had their own cutoff and k-meshes, with no correction. The electrons' responses are plain r²SCAN's. The spectrum is our DFT code's, of independent electrons on a 2×2×2 mesh, with the empty bands raised by HSE06's shift. Tauc's line is fitted where α is 100,000 to 400,000 per cm. The index is at 1550 nm, from that spectrum alone. The index leaves out the defects' absorption, below the Tauc gap or under 0.25 eV in r²SCAN. A nearly gapless cell's index can be a fifth from the others'. In plain r²SCAN the mean gap of the cells is 0.48 eV at Γ, but 0.34 eV on the spectrum's mesh, so a gap at Γ can overstate a cell's band gap.", "check_against_measurements": {"summary": "Against measurements on chalcogenide films and glasses, this method's mean error, and its root-mean-square error in a change, were: density 3% low and 4% (32 cases, and 1 with no value); Young's modulus 14% low and 20% (32 cases); index 7% high and 11% (18 cases); dielectric constant κ 4% high and 24% (8 cases, and 2 with no value); Tauc gap 22% low and 29% (27 cases). Over amorphous materials of all sorts, they were 1% high and 2% for 50 bond lengths, and 1% high and 13% for 53 coordination numbers. Between like materials the Tauc gap did no better than predicting no change. There were too few cases to judge dielectric constant κ. No formation energy or thermal conductivity was compared. The check didn't have our DFT code's relaxation, spectra and levels, so the errors with those are untested.", "properties": {"density": {"bar": "met", "least_change_taken_as_resolved": "10%"}, "Young's modulus": {"bar": "missed, with an error in a change of 20%, against a bar of 13% and 44% for predicting no change", "least_change_taken_as_resolved": "22%"}, "refractive index": {"bar": "missed, with an error in a change of 11%, against a bar of 3.5% and 22% for predicting no change", "least_change_taken_as_resolved": "13%"}, "mean bond length": {"bar": "missed, with an error in a change of 2.7% among films, against a bar of 2% and 22% for predicting no change", "least_change_taken_as_resolved": "4%"}, "mean coordination number": {"bar": "missed, with an error in a change of 13% (15% among films), against a bar of 10% and 69% for predicting no change", "least_change_taken_as_resolved": "17%"}}, "failed": {"Tauc gap, between like materials": "an error in a change of 29%, against a bar of 9% and 24% for predicting no change"}}, "density_g_per_cm3": {"mean": 5.317, "standard_error": 0.022, "cells": 6}, "youngs_modulus_gpa": null, "refractive_index": {"mean": 4.469, "standard_error": 0.058, "cells": 6}, "static_dielectric_constant": null, "tauc_gap_ev": {"mean": 0.515, "standard_error": 0.032, "cells": 6}, "mean_coordination": {"mean": 2.88, "standard_error": 0.019, "cells": 6}, "mean_bond_length_angstrom": {"mean": 2.643, "standard_error": 0.007, "cells": 6}, "formation_energy_ev_per_atom": {"mean": 0.069, "standard_error": 0.003, "cells": 6}, "reuss_lower_bound_on_youngs_modulus_gpa": null, "neighbours": {"As": {"As": {"number": 0.744, "median_distance_angstrom": 2.479}, "Ge": {"number": 1.359, "median_distance_angstrom": 2.493}, "Te": {"number": 0.936, "median_distance_angstrom": 2.633}}, "Ge": {"As": {"number": 0.493, "median_distance_angstrom": 2.493}, "Ge": {"number": 0.4, "median_distance_angstrom": 2.557}, "Te": {"number": 2.707, "median_distance_angstrom": 2.677}}, "Te": {"As": {"number": 0.239, "median_distance_angstrom": 2.633}, "Ge": {"number": 1.908, "median_distance_angstrom": 2.677}, "Te": {"number": 0.184, "median_distance_angstrom": 2.829}}}, "spectrum": {"note": "Near and below the gap it includes the defect states that so fast a quench leaves. There one cell's transition can dominate, and so coarse a mesh can exaggerate it. Points that those lowest transitions dominate are left out.", "photon_energy_ev": [1.0, 1.5, 2.0, 2.5, 3.0, 3.5], "epsilon_2": [6.83, 10.418, 12.596, 13.543, 14.392, 14.723]}, "each_cells_hse06_gap_between_levels_at_gamma_ev": [0.718, 0.584, 0.711, 0.705, 0.813, 0.814], "hse06_shift_of_the_spectrum_ev": 0.29, "each_cells_refractive_index": [4.278, 4.427, 4.577, 4.346, 4.649, 4.53], "notes_on_the_results": {"why_null": "Values of youngs_modulus_gpa, reuss_lower_bound_on_youngs_modulus_gpa and static_dielectric_constant that aren't known to be sound are left out.", "remarks": ["Cell 2 gave no response to a field. The electrons didn't reach self-consistency.", "HSE06's highest filled and lowest empty levels at Γ may be a defect's.", "HSE06's shift is how much further apart it puts the six levels on each side of the gap, on average, than r²SCAN does.", "Tauc's line is fitted to the cells' mean r²SCAN spectrum of independent electrons, raised by HSE06's shift, where α is 100,000 to 400,000 cm⁻¹.", "The cells that have a spectrum have a mean density of 5.317 g/cm³.", "These cells' mean spectrum absorbs at the index's wavelength (α is about 30,000 cm⁻¹), so that figure is the real part."]}, "run_times": ["melt and quench on a learned NEP in LAMMPS, and an anneal on PET-MAD-S 1.6, 6 runs (96 to 104 atoms): 912 to 1,028 s each on 4 vCPUs (AMD EPYC).", "r²SCAN+rVV10 relaxation in our DFT code, 6 runs (96 to 104 atoms): 69 to 384 s each on 8 vCPUs (AMD EPYC, Intel Xeon).", "r²SCAN optical spectrum and HSE06 levels in our DFT code, 6 runs (96 to 104 atoms): 116 to 176 s each on 16 vCPUs (AMD EPYC, Intel Xeon)."]}